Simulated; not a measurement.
{"formula": "Ag2MgCl5", "space_group": "C2/m", "property": "plasma frequency and Fermi velocity", "method": {"name": "r²SCAN+rVV10", "program": "The DFT code and BoltzTraP2 26.3.1", "known_error": "In our tests on 28 metals, its plasma frequencies missed the measured ones by 13% in the median and were mostly too high, most of all in the magnets Fe and FeSn, at 1.7 and 2.6 times the measured."}, "notes": ["BoltzTraP2 interpolated the bands from 2471 irreducible k-points. The sums over the Fermi surface are at 300 K, without spin–orbit coupling. The plasma frequency is Drude's, unscreened. All electrons are taken to have one mean free path λ, which isn't calculated. Correlations that make electrons heavier are left out."], "caution": "The crystal's structure or ground state is in some doubt; see the notes after the results.", "structure": {"cell": {"a": 9.634, "b": 8.669, "c": 5.042, "beta": 118.18}, "sites": [["Ag", "4e", 0.25, 0.25, 0], ["Mg", "2c", 0, 0, 0.5], ["Cl", "2a", 0, 0, 0], ["Cl", "4h", 0, 0.2829, 0.5], ["Cl", "4i", 0.2913, 0, 0.797]], "relaxed_in": "r²SCAN+rVV10", "starting_structure": "a calculated one from the Alexandria database"}, "values": {"plasma_frequency_eV": 2.32, "rms_fermi_velocity_1e5_m_per_s": 3.73, "resistivity_times_mean_free_path_1e-16_ohm_m2": 39.1, "lowest_plasma_frequency_eV": 0.28, "highest_plasma_frequency_eV": 3.67, "resistivity_times_mean_free_path_along_best_axis_1e-16_ohm_m2": 17.2, "resistivity_times_mean_free_path_along_worst_axis_1e-16_ohm_m2": null}, "ground_state": {"method": "r²SCAN+rVV10", "program": "dft", "energy_above_hull_meV_per_atom": 70, "magnetic_order": "none"}, "notes_on_the_results": {"notes": ["The plasma frequency is 3.67 eV at 29° from the normal to the ab plane, 1.60 along b and 0.28 at 8° from [10−1], with a root mean square of 2.32. On their own k-mesh, these sums have 0.34 states per eV and atom at the Fermi level.", "The resistivity times λ is 17.2 × 10⁻¹⁶ Ω m² at 29° from the normal to the ab plane, 56.4 along b and 1300 at 8° from [10−1], with a harmonic mean of 39.1. A product of over 999 isn't given as a value, since it is only rough, and the k-mesh's noise can make it far too low.", "The remaining notes are on the crystal's structure and ground state.", "The crystal's relaxation began in space group Cm with 8 atoms in the primitive cell, and ended within 0.03 Å of the higher symmetry of space group C2/m.", "By the formula's charges, there are holes on its Ag or its anions, which r²SCAN+rVV10 may spread too far. So the real crystal may have moments or a gap, as most other salts with such holes do in our calculations."]}, "run_times": {"this_property": ["r²SCAN+rVV10 single point with band energies, 8 runs (8 atoms, 256 k-points): from 14 s (bands at 320 k-points) to 46 s (bands at 865 k-points) on 16 vCPUs, summing to 3.9 min.", "BoltzTraP2, band interpolation and Boltzmann transport, 4 runs (8 atoms, 2 bands): from 3 s (128 irreducible k-points) to 24 s (2,471 irreducible k-points) on 4 vCPUs, summing to 34 s.", "Together these used 65 vCPU-minutes."]}}